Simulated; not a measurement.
{"material": "amorphous Si₈₁Zr₁₉ oxide", "family": "silicate glasses and oxynitrides", "design": {"base": "Si", "second": "Zr", "second_percent": 19, "third": null, "third_percent": 0, "fourth": null, "fourth_percent": 0, "nitrogen": 0}, "nominal_atomic_percent": {"O": 66.67, "Si": 27.0, "Zr": 6.33}, "method": "One cell of this glass, which learned potentials quenched from the melt and DFT then relaxed. One cell's values scatter about the glass's. Springs kept the hot anions from pairing. So fast a quench leaves more disorder than a real glass has, and the composition may really crystallise or unmix. VASP then calculated the cells in r²SCAN+rVV10 at one k-point, without spin. A learned potential proposes how the ions follow a strain or a field, and directions in which it slides are pinned. That can leave one cell's modulus a fifth too high. The moduli are Voigt's averages, an upper bound. Neighbours are counted within 1.32 times the cation's usual distance to its three nearest anions, and their means are over the cations. The mean bond length averages each kind of bond's median. The formation energy is from the elements' crystals and molecules, with no correction. The electrons' responses are plain r²SCAN's. The spectrum is of independent electrons on a finer mesh, with the empty bands raised by HSE06's shift. Tauc's line is fitted where α is 30,000 to 200,000 per cm, and no gap is given where it ends well below the cells' lowest transitions. The index is at 633 nm, from ε∞ in a finite field, with that spectrum's dispersion.", "check_against_measurements": {"summary": "Against measurements on dense films and bulk glasses of oxides and oxynitrides, this method's mean error, and its root-mean-square error in a change, were: density 1% low and 5% (45 cases); Young's modulus 18% low and 21% (29 cases); index 1% high and 3% (34 cases); dielectric constant κ 3% low and 37% (76 cases); Tauc gap 13% low and 23% (31 cases, and 1 with no value). Over amorphous materials of all sorts, they were 1% high and 2% for 50 bond lengths, and 1% high and 13% for 53 coordination numbers. No formation energy or thermal conductivity was compared.", "properties": {"density": {"bar": "met", "least_change_taken_as_resolved": "12%"}, "Young's modulus": {"bar": "missed, with an error in a change of 21% (23% among films), against a bar of 11% and 64% for predicting no change", "least_change_taken_as_resolved": "26%"}, "refractive index": {"bar": "missed, with an error in a change of 4.1% among films, against a bar of 3.5% and 19% for predicting no change", "least_change_taken_as_resolved": "7%"}, "dielectric constant κ": {"bar": "missed, with an error in a change of 37% (45% among films), against a bar of 15% and 90% for predicting no change", "least_change_taken_as_resolved": "57%"}, "Tauc gap": {"bar": "missed, with an error in a change of 23%, against a bar of 9% and 39% for predicting no change", "least_change_taken_as_resolved": "26%"}, "mean bond length": {"bar": "missed, with an error in a change of 2.7% among films, against a bar of 2% and 22% for predicting no change", "least_change_taken_as_resolved": "4%"}, "mean coordination number": {"bar": "missed, with an error in a change of 13% (15% among films), against a bar of 10% and 69% for predicting no change", "least_change_taken_as_resolved": "17%"}}}, "atoms_in_the_cell": {"O": 68, "Si": 27, "Zr": 7}, "density_g_per_cm3": 2.727, "youngs_modulus_gpa": 62.74, "mean_coordination": 4.206, "mean_bond_length_angstrom": 1.717, "formation_energy_ev_per_atom": -3.051, "static_dielectric_constant": 5.439, "refractive_index": 1.579, "tauc_gap_ev": 6.253, "bulk_modulus_gpa": 47.086, "shear_modulus_gpa": 24.548, "electronic_dielectric_constant": 2.455, "hse06_gap_between_levels_at_gamma_ev": 5.559, "failures": [], "structure_from_the_learned_potential": {"cubic_cell_side_angstrom": 11.492, "positions_angstrom": {"O": [[6.889, 3.38, 0.728], [7.474, 5.903, 0.585], [4.909, 9.641, 2.059], [5.268, 5.339, 7.491], [5.043, 0.848, 1.825], [2.857, 3.226, 9.475], [5.827, 2.66, 5.597], [2.094, 1.25, 2.171], [8.617, 8.106, 11.386], [1.644, 10.273, 2.806], [11.188, 2.376, 2.55], [5.202, 1.098, 7.844], [2.166, 5.707, 8.075], [10.008, 7.344, 1.971], [6.74, 0.229, 5.905], [8.654, 7.681, 4.27], [6.712, 1.928, 3.175], [9.384, 8.752, 8.595], [8.478, 4.163, 10.239], [9.775, 10.034, 1.432], [6.75, 8.149, 8.752], [3.248, 10.899, 0.646], [1.878, 3.742, 2.796], [4.233, 2.851, 3.24], [10.799, 2.242, 5.858], [2.452, 9.626, 7.546], [10.141, 1.514, 8.605], [0.777, 11.242, 6.107], [0.398, 10.891, 8.724], [7.499, 2.265, 7.517], [9.388, 4.065, 1.226], [10.232, 11.42, 10.619], [4.717, 0.333, 4.295], [4.276, 7.273, 9.526], [11.202, 8.236, 4.058], [7.852, 9.085, 6.538], [5.089, 7.466, 3.376], [11.459, 8.922, 6.952], [8.383, 4.358, 5.85], [7.156, 8.194, 2.015], [4.785, 1.635, 10.621], [10.405, 5.658, 3.948], [0.402, 4.025, 8.877], [5.974, 7.995, 11.243], [3.971, 5.302, 2.409], [6.734, 6.844, 5.879], [4.899, 9.848, 9.554], [1.496, 2.024, 7.391], [0.689, 11.247, 0.624], [9.441, 7.07, 6.608], [3.409, 3.318, 0.678], [0.841, 1.63, 9.939], [9.059, 3.165, 3.673], [11.236, 6.708, 8.469], [7.492, 1.36, 10.345], [6.434, 5.097, 3.393], [1.454, 1.766, 4.596], [4.663, 10.087, 6.18], [11.128, 8.881, 11.37], [4.515, 5.65, 5.038], [7.459, 10.689, 8.677], [6.37, 9.686, 4.161], [0.085, 5.004, 6.493], [6.101, 11.033, 0.127], [4.266, 7.628, 6.769], [4.89, 4.354, 10.288], [8.895, 1.51, 1.513], [2.555, 8.797, 5.142]], "Si": [[10.057, 7.162, 3.588], [4.049, 3.045, 10.689], [10.849, 10.469, 0.265], [9.857, 8.464, 0.845], [7.849, 9.226, 8.183], [11.134, 0.628, 9.476], [5.933, 8.739, 2.909], [4.805, 10.89, 1.078], [1.401, 2.74, 8.894], [5.145, 1.538, 3.32], [6.258, 1.582, 6.731], [8.064, 4.426, 0.295], [3.396, 3.808, 2.213], [5.449, 8.344, 9.742], [9.641, 2.774, 2.201], [5.018, 5.864, 3.509], [0.717, 1.539, 6.036], [5.229, 6.394, 6.29], [7.265, 7.496, 0.543], [10.38, 7.839, 7.698], [8.128, 7.66, 5.8], [1.225, 2.288, 3.057], [1.969, 11.263, 1.563], [0.602, 5.389, 7.956], [0.931, 10.16, 7.438], [3.512, 9.005, 6.444], [5.675, 10.788, 5.142]], "Zr": [[7.174, 3.612, 4.441], [3.954, 5.463, 8.92], [10.213, 4.175, 5.303], [7.01, 1.45, 0.89], [5.829, 0.124, 9.499], [0.959, 9.606, 4.472], [8.506, 2.498, 9.131]]}}, "structure_relaxed_by_dft": {"cubic_cell_side_angstrom": 11.48, "positions_angstrom": {"O": [[6.892, 3.363, 0.739], [7.463, 5.898, 0.608], [4.897, 9.64, 2.06], [5.297, 5.317, 7.491], [5.036, 0.847, 1.819], [2.852, 3.215, 9.481], [5.803, 2.67, 5.591], [2.097, 1.256, 2.168], [8.596, 8.097, 11.355], [1.647, 10.272, 2.814], [11.182, 2.379, 2.571], [5.18, 1.104, 7.836], [2.181, 5.685, 8.033], [9.998, 7.33, 1.956], [6.739, 0.245, 5.897], [8.645, 7.666, 4.254], [6.709, 1.918, 3.176], [9.378, 8.747, 8.585], [8.473, 4.174, 10.239], [9.74, 10.019, 1.429], [6.743, 8.139, 8.738], [3.232, 10.886, 0.636], [1.879, 3.75, 2.802], [4.237, 2.858, 3.232], [10.78, 2.223, 5.842], [2.458, 9.61, 7.537], [10.125, 1.515, 8.586], [0.782, 11.238, 6.115], [0.401, 10.88, 8.731], [7.481, 2.27, 7.508], [9.388, 4.061, 1.233], [10.196, 11.413, 10.608], [4.707, 0.335, 4.298], [4.272, 7.249, 9.494], [11.193, 8.222, 4.061], [7.842, 9.08, 6.525], [5.087, 7.472, 3.393], [11.45, 8.92, 6.942], [8.371, 4.363, 5.845], [7.146, 8.198, 2.008], [4.763, 1.607, 10.627], [10.401, 5.643, 3.933], [0.401, 4.035, 8.891], [5.955, 7.98, 11.23], [3.964, 5.315, 2.404], [6.733, 6.836, 5.862], [4.884, 9.835, 9.543], [1.492, 2.032, 7.396], [0.666, 11.249, 0.638], [9.438, 7.066, 6.596], [3.404, 3.327, 0.678], [0.823, 1.633, 9.946], [9.039, 3.152, 3.674], [11.238, 6.705, 8.46], [7.469, 1.377, 10.329], [6.441, 5.106, 3.356], [1.47, 1.771, 4.602], [4.681, 10.063, 6.18], [11.11, 8.88, 11.346], [4.531, 5.621, 5.032], [7.452, 10.684, 8.666], [6.381, 9.694, 4.15], [0.068, 4.984, 6.497], [6.1, 11.009, 0.125], [4.266, 7.605, 6.757], [4.912, 4.323, 10.271], [8.904, 1.498, 1.511], [2.564, 8.798, 5.124]], "Si": [[10.05, 7.151, 3.573], [4.048, 3.029, 10.686], [10.82, 10.465, 0.268], [9.839, 8.45, 0.83], [7.843, 9.218, 8.172], [11.11, 0.628, 9.471], [5.927, 8.742, 2.908], [4.791, 10.879, 1.066], [1.39, 2.741, 8.9], [5.138, 1.536, 3.316], [6.237, 1.591, 6.725], [8.058, 4.425, 0.311], [3.393, 3.819, 2.212], [5.438, 8.327, 9.725], [9.637, 2.768, 2.206], [5.022, 5.867, 3.501], [0.72, 1.537, 6.036], [5.237, 6.375, 6.288], [7.251, 7.489, 0.541], [10.376, 7.833, 7.689], [8.126, 7.653, 5.788], [1.235, 2.291, 3.063], [1.959, 11.255, 1.561], [0.609, 5.383, 7.948], [0.937, 10.151, 7.442], [3.518, 8.988, 6.432], [5.678, 10.783, 5.14]], "Zr": [[7.155, 3.619, 4.434], [3.961, 5.429, 8.907], [10.201, 4.162, 5.285], [7.017, 1.432, 0.895], [5.822, 0.121, 9.486], [0.951, 9.601, 4.476], [8.495, 2.52, 9.118]]}}, "run_times": ["melt and quench on the learned potential PET-MAD-S 1.6, 6 runs (99 to 102 atoms): 9,309 to 10,165 s each on 4 vCPUs (AMD EPYC).", "r²SCAN+rVV10 relaxation in VASP, 6 runs (99 to 102 atoms): 240 to 443 s each on 16 vCPUs (AMD EPYC, Intel Xeon).", "r²SCAN response to a field in VASP, 4 runs (99 to 102 atoms): 1,041 to 1,680 s each on 16 vCPUs (AMD EPYC, Intel Xeon).", "r²SCAN response to a field in VASP (again, by damped steps, as the Born charges had missed their sum rule), 4 runs (99 to 102 atoms): 1,041 to 1,301 s each on 16 vCPUs (Intel Xeon).", "r²SCAN+rVV10 force constants in VASP, 4 runs (99 to 102 atoms): 259 to 589 s each on 16 vCPUs (AMD EPYC, Intel Xeon).", "r²SCAN+rVV10 elastic constants in VASP, 6 runs (99 to 102 atoms): 603 to 950 s each on 16 vCPUs (Intel Xeon).", "HSE06 levels in VASP, 4 runs (99 to 102 atoms): 132 to 212 s each on 16 vCPUs (AMD EPYC, Intel Xeon).", "r²SCAN optical spectrum in VASP, 4 runs (99 to 102 atoms): 430 to 638 s each on 16 vCPUs (Intel Xeon)."]}